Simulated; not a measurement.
{"material": "P-6m2 TaN(11-20) on P6₃/mmc Ti(0001)", "family": "joints between two conductors", "design": {"substrate": "Ti", "film": "TaN P-6m2", "fit": 1}, "method": "One abrupt interface between two stoichiometric slabs in vacuum, at 0 K, with the film strained to the substrate. Each crystal was relaxed beforehand in r²SCAN+rVV10 in VASP. The learned potential PET-MAD ranked its faces and endings, and with D3 chose the arrangement, and but for a ferromagnet set the film's thinning and inner displacements and each slab's far face, which DFT holds as they are. r²SCAN+rVV10 in our DFT code (PAW, 480 eV, dipole correction) relaxed up to 6 Å on each side of the interface, and the same atoms of each slab alone, for up to three pairs of endings. The values are those of the pair with the highest work of separation less what its two cuts cost in the potential.", "check_against_measurements": {"summary": "The works were compared with published values for 30 pairs. The 6 pairs of solid elements, whose values rest on estimated surface energies, were 0.27 J/m² off (root mean square), but the 24 of a metal on a carbide, nitride or boride, mostly measured as liquid drops and then raised by 28% (the median by which the solid metals' calculated surface energies exceed their liquids' measured surface tensions), were 1.3 J/m² too high on average, and their differences hardly beat predicting none (1.15 against 1.26 J/m²). The work functions of 41 faces, nearly all of elements, were 0.31 eV off, and 0.11 eV too low on average. Works between other compounds, and the distance, are unchecked. About a fifth of the library was added after this comparison: most of its magnets, ordered alloys and semimetals, every crystal of over 24 atoms, and those with Pr, Nd or a noble gas.", "properties": {"work of separation": {"bar": "missed, with an error in a change of 1.18 J/m², against a bar of 0.45 and 1.44 for predicting no change", "least_change_taken_as_resolved": "1.45 J/m²"}, "contact potential": {"bar": "missed, with an error in a change of 0.41 eV, against a bar of 0.30 and 0.82 for predicting no change", "least_change_taken_as_resolved": "0.45 eV"}}}, "warnings": ["Nothing tests whether the two crystals would react, or whether this interface could be grown. Other faces, endings or oxygen contents can give very different values."], "substrate": {"formula": "Ti", "space_group": "P6_3/mmc", "lattice_lengths_A": [2.93, 2.93, 4.638], "face": "(0001)", "cells_in_the_ending": 1, "outer_planes_before_relaxing": "Ti, Ti at 2.3 Å", "bare_work_function_eV": 4.68}, "film": {"formula": "TaN", "space_group": "P-6m2", "lattice_lengths_A": [2.931, 2.931, 2.881], "face": "(11-20)", "cells_in_the_ending": 1, "outer_planes_before_relaxing": "TaN, TaN at 1.5 Å, TaN at 2.9 Å", "bare_work_function_eV": 4.58}, "fit": "1 cell of TaN(11-20) on 2 of Ti(0001), with [0001] along [11-20], in 14.9 Å² and 26 atoms; the film is strained by +1.7% and +0.0% in the plane and +0.0% along its normal", "values": {"work_of_separation_J_per_m2": 5.13, "shortest_distance_across_A": 2.24, "contact_potential_eV": -0.1}, "standard_errors": {}, "definitions": {"work_of_separation_J_per_m2": "The energy to part the interface into two relaxed slabs, with the film still strained.", "shortest_distance_across_A": "The shortest distance between an atom of the substrate and one of the film.", "contact_potential_eV": "The film's work function less the substrate's, on the bare faces that join."}, "search": ["the learned potential PET-MAD, with D3's dispersion, relaxed 32 placings, and has a work of separation of 5.59 J/m² for this one", "Ti ends, before relaxing and in one cell of its face, in Ti, Ti at 2.3 Å", "TaN ends, before relaxing and in one cell of its face, in TaN, TaN at 1.5 Å, TaN at 2.9 Å"], "other_endings": [], "bonding": "shortest distance across 2.24 Å (N–Ti, the film's atom first); contacts within 1.17 times their covalent radii and 0.7 Å of both atoms' shortest: N–Ti 20.2 per nm² at 2.24–2.45 Å, Ta–Ti 26.9 per nm² at 2.75–2.92 Å", "structure": {"cell_A": [[2.93, 0.0, 0.0], [0.0, 5.075, 0.0], [0.0, 0.0, 34.56]], "symbols": "Ti Ti Ti Ti Ti Ti Ti Ti Ti Ti Ta N Ta N Ta N Ta N Ta N Ta N Ta N Ta N", "substrate_atoms": 10, "positions_from_the_learned_potential_A": [[1.46, 0.85, 6.69], [0.0, 1.69, 8.86], [1.46, 0.85, 11.22], [0.01, 1.63, 13.67], [1.47, 0.95, 16.23], [2.92, 3.38, 6.69], [1.46, 4.23, 8.86], [-0.0, 3.38, 11.22], [1.47, 4.27, 13.4], [2.93, 3.62, 15.55], [1.45, 0.91, 27.87], [2.92, 2.38, 27.83], [1.45, 3.31, 26.56], [2.91, 5.0, 26.54], [1.45, 0.77, 25.05], [2.91, 2.47, 25.03], [1.45, 3.31, 23.6], [2.91, 4.99, 23.59], [1.45, 0.77, 22.12], [2.91, 2.46, 22.14], [1.45, 3.31, 20.7], [2.91, 5.0, 20.67], [1.45, 0.78, 19.17], [2.92, 2.47, 19.23], [1.45, 3.37, 17.86], [2.92, 5.01, 17.6]], "relaxed_positions_A": [[1.46, 0.85, 6.69], [0.0, 1.69, 8.86], [1.46, 0.85, 11.22], [-0.0, 1.65, 13.65], [1.46, 0.93, 16.27], [2.92, 3.38, 6.69], [1.46, 4.23, 8.86], [0.0, 3.38, 11.22], [1.46, 4.27, 13.38], [2.92, 3.63, 15.56], [1.46, 0.88, 27.89], [2.93, 2.34, 27.85], [1.46, 3.27, 26.58], [2.92, 4.97, 26.56], [1.46, 0.74, 25.07], [2.92, 2.43, 25.05], [1.46, 3.28, 23.62], [2.92, 4.96, 23.61], [1.46, 0.73, 22.14], [2.92, 2.42, 22.16], [1.46, 3.27, 20.71], [2.92, 4.97, 20.68], [1.46, 0.73, 19.18], [2.92, 2.42, 19.27], [1.46, 3.3, 17.87], [2.92, 4.97, 17.61]], "largest_force_eV_per_A": 0.019}, "run_times": ["structure search with the learned potential PET-MAD and D3 (26 atoms): 54 s on 16 vCPUs (AMD EPYC).", "r²SCAN+rVV10 relaxation of a slab in our DFT code, 3 runs (10 to 26 atoms): 28 to 61 s each on 16 vCPUs (AMD EPYC, Intel Xeon).", "r²SCAN+rVV10 single point of a slab in our DFT code, 3 runs (10 to 26 atoms): 9 to 43 s each on 16 vCPUs (AMD EPYC)."]}